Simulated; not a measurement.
{"formula": "Ti4WIr3", "space_group": "P4/mmm", "property": "Mössbauer parameters", "of": {"nucleus": "193Ir"}, "method": {"name": "r²SCAN", "program": "dft", "known_error": "These runs use's own PAW data, which differ from the ground state's."}, "notes": ["Spin–orbit coupling is left out, which can move the gradients at and beside W and Ir. In our tests it moved some heavy elements' by next to nothing, and Bi's in Bi₂Se₃ by over half."], "caution": "The crystal's structure or ground state is in some doubt; see the notes after the results.", "structure": {"cell": {"a": 3.137, "c": 12.281}, "sites": [["Ti", "2g", 0, 0, 0.124], ["Ti", "2g", 0, 0, 0.3751], ["W", "1c", 0.5, 0.5, 0], ["Ir", "1d", 0.5, 0.5, 0.5], ["Ir", "2h", 0.5, 0.5, 0.2564]], "relaxed_in": "r²SCAN", "starting_structure": "a guess, made by putting other elements into a known structure and scaling its cell"}, "values": {"sites": {"Ir1": {"isomer_shift_mm_per_s": 1.28, "quadrupole_splitting_mm_per_s": -1.98, "Vzz_1e21_V_per_m2": -12.8, "asymmetry": 0, "Vzz_axis": "along c (towards a neighbouring Ir)"}, "Ir2": {"isomer_shift_mm_per_s": 1.31, "quadrupole_splitting_mm_per_s": -2.63, "Vzz_1e21_V_per_m2": -17.1, "asymmetry": 0, "Vzz_axis": "along c"}}, "mean_isomer_shift_mm_per_s": 1.3}, "ground_state": {"method": "r²SCAN", "program": "dft", "energy_above_hull_meV_per_atom": 74, "magnetic_order": "none"}, "notes_on_the_results": {"notes": ["The parameters are for atoms at rest. Velocities are for the γ ray of 73 keV. The splitting has the sign of eQVzz, for the ground level's tabulated quadrupole moment Q of +751 mb (Stone, IAEA, INDC(NDS)-0833, 2021). A site's number counts its element's sites in the structure's order.", "By Löwdin's projections in the DFT code, Ir1's d orbitals hold 8.02 electrons, and dxy + dx²−y² − (dxz + dyz)/2 − dz² is +0.06, with z along the axis of Vzz; Ir2's d orbitals hold 8.02 electrons, and dxy + dx²−y² − (dxz + dyz)/2 − dz² is +0.04, with z along the axis of Vzz. These counts move charge from anions to cations, so they compare only between sites with like neighbours, and to about 0.03 electron. A positive imbalance makes Vzz more positive, but uneven p orbitals, which aren't counted, often outweigh it.", "The isomer shift is against Ir metal, from the density at the nucleus by a straight line that is fitted to the measured shifts of 7 sites. So few sites make the known error itself unsure, and five of them are complex ions, which we calculated in salts of our own choice.", "The remaining notes are on the crystal's structure and ground state.", "The crystal lies 74 meV per atom above another structure of this formula, one from Alexandria in space group I4/mmm."]}, "run_times": {"this_property": ["r²SCAN single point with electric field gradients (8 atoms, 3,380 k-points): 1.7 min on 4 vCPUs (Intel Xeon).", "r²SCAN single point with electric field gradients on a coarser k-mesh as a check (8 atoms, 1,536 k-points): 54 s on 4 vCPUs (Intel Xeon).", "r²SCAN single point (8 atoms, 726 k-points): 34 s on 4 vCPUs (Intel Xeon).", "Together these used 13 vCPU-minutes."]}}